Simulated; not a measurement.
{"formula": "Y8CN3S3", "space_group": "R-3m", "property": "optical response and colour of a metal", "method": {"name": "r²SCAN", "program": "dft", "known_error": "In our tests on 21 metals, its reflectance near 633 nm missed the measured one by 4 percentage points in the median, but by 19 to 28 in copper, TiN and AuAl₂, and in an earlier test by 38 in VN."}, "notes": ["The spectrum is that of independent particles, without local fields or spin–orbit coupling. The free electrons' damping isn't calculated, but taken as 0.1 eV. The transitions between bands are smeared by 0.1 eV, and their lifetimes, which would smooth peaks and dips, are left out.", "A reflectance is a flat surface's at normal incidence, and the colour is that of its mirror reflection in daylight. They and ε are means over polarisations. The film is free-standing and has that mean ε, and the sunlight is AM1.5G. The sphere is far smaller than the wavelength, and a value for a range is a mean over photon energy. The dip is the lowest clear local minimum from 390 to 750 nm, and its place is only rough.", "The lowest plasmon is taken as the first energy at which ε₁ rises through zero with an ε₂ under 2, or under 5 if that zero is sharp. The strongest peak of energy loss can lie far higher. Over 8 eV ε₁ often grazes zero, so the plasmon can be many eV wide, and another zero could have counted. Its energy hasn't been tested against measurement."], "structure": {"cell": {"a": 7.245, "c": 18.627}, "sites": [["Y", "6c", 0, 0, 0.2642], ["Y", "18h", 0.1655, 0.8345, 0.5954], ["C", "3a", 0, 0, 0], ["N", "9e", 0.5, 0, 0], ["S", "9d", 0.5, 0, 0.5]], "relaxed_in": "r²SCAN", "starting_structure": "a calculated one from the Alexandria database"}, "values": {"unscreened_plasma_energy_of_free_electrons_eV": 3.34, "least_unscreened_plasma_energy_over_polarisations_eV": 2.8, "polarisation_of_plasmon_and_onset": "across c", "lowest_plasmon_eV": 13.04, "interband_onset_eV": null, "reflectance_percent": {"450 nm": 17, "550 nm": 24, "633 nm": 25, "650 nm": 27}, "permittivity_at_633_nm": {"ε1": 1.6, "ε2": 4.5}, "dip_in_reflectance": {"wavelength_nm": 410, "reflectance_percent": 16}, "interband_ε2": {"0.5 eV": 38, "0.75 eV": 14, "1 eV": 7.5, "1.25 eV": 4.8, "1.5 eV": 3.8, "2 eV": 4.1, "3 eV": 2.7, "5 eV": 4.6}, "colour_CIELAB": {"L*": 55, "a*": -5, "b*": 10, "C*": 11}, "sunlight_absorbed_by_an_opaque_piece_percent": 61, "daylight_through_a_10_nm_film_percent": 62, "width_of_hyperbolic_range_eV": 0.0, "absorption_of_a_small_sphere_in_water_um2_per_um3": {"400 to 700 nm": 18, "700 to 1350 nm": 18}, "mean_interband_ε2_from_800_to_2500_nm": 11}, "ground_state": {"method": "r²SCAN", "program": "dft", "energy_above_hull_meV_per_atom": 26, "magnetic_order": "none"}, "notes_on_the_results": {"notes": ["The free electrons' plasma energy is 3.34 eV (3.6 across c and 2.8 along c). The plasmon is given for light polarised across c, where the crystal conducts best. That polarisation's ε₁ first rises through zero at 1.60 eV, but with an ε₂ of 4.5 that is too damped to count as a plasmon. With such a loss a zero counts only if its width is under a fifth of its energy, and this one's width is 0.81 eV. The lowest zero that is sharp, or has little loss, is the plasmon at 13.04 eV.", "Up to 8 eV, the mean ε₂ of the transitions between bands has local peaks of 5.5 at 1.8 eV, 5.8 at 4.0 eV and 7.2 at 6.4 eV. For light polarised across c, the ε₂ of the transitions between bands is already over 1 at 0.3 eV, the lowest energy that is looked at, so no onset is given. A clear window, in which it stays under 1 just above the plasmon, is looked for only where the plasmon lies under 5 eV.", "Between 0.5 and 5 eV, a small sphere of it in water absorbs with its most prominent peak at 1.44 eV, where its cross-section for each volume is 28 μm² per μm³ and ε is −2.9 + 4.3i for the polarisation that absorbs most. The sphere's plasmon needs ε₁ near −3.5 and a small ε₂.", "From 1.32 eV to 1.60 eV, ε₁ is negative for one polarisation and positive for another. But to count as hyperbolic it has to be larger in size than ε₂ in both, and no such range is 0.05 eV wide. Within that stretch it comes nearest at 1.45 eV, where ε is −2.7 + 4.2i across c and 2.5 + 3.9i along c."]}, "run_times": {"this_property": ["r²SCAN single point with independent-particle optics (15 atoms, 6×6×6 k-mesh, 186 bands, k·p interpolation between the k-points): 88 s on 4 vCPUs (AMD EPYC)."]}}